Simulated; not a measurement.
{"series": "Ru(C2H5)F4* + H* → RuF4* + C2H6*, on the clean faces of conductors", "what_changes": "the face", "about": "These values are gathered from the members' own records, and the series may have further members that aren't given here. A pair of members is compared in the methods that have both. The methods disagree on it if two put it in opposite orders, each by more than any stated margin, and it's otherwise too close to tell if one is within that margin. Signs are counted likewise. A percentage is null where the mean size is within the margin. Agreement between methods doesn't show that they're right.", "quantities": [{"quantity": "the reaction's energy, in eV", "methods_and_checks": ["Plane-wave PAW DFT. rev-vdW-DF2 made the structures and vibrations, from starts that learned potentials proposed, and r²SCAN+rVV10, optB88-vdW and RPBE are single points on those structures. optB88-vdW is close kin to rev-vdW-DF2, so their agreement shows little, and RPBE has no dispersion, so it binds large fragments too weakly. A star marks what is adsorbed. Each fragment is alone in its cell on a clean face, where a film that grows is crowded and rough. Energies are electronic, with no zero-point energy unless they say so. Against 9 binding energies of H, O and small molecules on Ru, Rh and Ir, derived from measurements, the mean absolute error was 0.33 eV (29% of the mean size) in rev-vdW-DF2, 0.49 (43%) in r²SCAN+rVV10, 0.33 (29%) in optB88-vdW and 0.29 (25%) in RPBE. In rev-vdW-DF2, all of them were too strong. RPBE's error is mostly that of NH₃ and two alkanes, which it binds too weakly or not at all. In rev-vdW-DF2, 7 differences between them of over 0.2 eV (0.61 on average) were 25% off, and 100% had the right sign. So rev-vdW-DF2 missed our pass mark (0.2 eV and 25%, with differences under 50% off and 85% right in sign). Trends between faces are barely tested. No measured case had a halogen, a precursor or a large ligand, or was on Mo or a compound. In all 26 whole reactions that were checked against tabulated enthalpies (of metal halides, carbonyls and RuO₄), all four methods put the way from the gaseous precursor to the film too far uphill, by a mean 1.6 to 1.9 eV a molecule (47% to 57% of the mean size). Their spread doesn't show this error, and how it's shared among the steps is unknown."], "members": [{"member": "Ru(0001)", "rev-vdW-DF2": 0.23, "r²SCAN+rVV10": 0.28, "optB88-vdW": 0.0, "RPBE": -0.08}, {"member": "RuAl(100)", "rev-vdW-DF2": -0.27, "r²SCAN+rVV10": -0.41, "optB88-vdW": -0.2, "RPBE": -0.38}, {"member": "RuAl(110)", "note": "RuF4* has a moment, but r²SCAN+rVV10 would make the whole slab a magnet. So that method ran without spin, and its energy includes rev-vdW-DF2's change with spin, of -0.00 eV.", "rev-vdW-DF2": -0.21, "r²SCAN+rVV10": -0.04, "optB88-vdW": -0.25, "RPBE": -0.26}], "agreement": {"margin": 0.05, "all methods but RPBE": {"on_each_member's_sign": {"agree": 1, "disagree": 0, "too_close_to_tell": 2}, "on_each_pair's_order": {"agree": 2, "disagree": 0, "too_close_to_tell": 1}}, "all methods": {"on_each_member's_sign": {"agree": 1, "disagree": 1, "too_close_to_tell": 1}, "on_each_pair's_order": {"agree": 2, "disagree": 0, "too_close_to_tell": 1}}, "r²SCAN+rVV10 against rev-vdW-DF2": {"on_each_member's_sign": {"agree": 2, "disagree": 0, "too_close_to_tell": 1}, "on_each_pair's_order": {"agree": 3, "disagree": 0}, "mean_difference": 0.0267, "mean_absolute_difference_as_percent_of_the_mean_size": 50.7, "mean_absolute_difference_in_changes_between_members_as_percent_of_their_mean_size": 62.0}, "optB88-vdW against rev-vdW-DF2": {"on_each_member's_sign": {"agree": 2, "disagree": 0, "too_close_to_tell": 1}, "on_each_pair's_order": {"agree": 2, "disagree": 0, "too_close_to_tell": 1}, "mean_difference": -0.0667, "mean_absolute_difference_as_percent_of_the_mean_size": 47.9, "mean_absolute_difference_in_changes_between_members_as_percent_of_their_mean_size": 60.0}, "RPBE against rev-vdW-DF2": {"on_each_member's_sign": {"agree": 2, "disagree": 1}, "on_each_pair's_order": {"agree": 3, "disagree": 0}, "mean_difference": -0.157, "mean_absolute_difference_as_percent_of_the_mean_size": 66.2, "mean_absolute_difference_in_changes_between_members_as_percent_of_their_mean_size": 52.0}}}, {"quantity": "the barrier, as the rise from the reactants to the highest of them, the top and the products, in eV", "methods_and_checks": ["Plane-wave PAW DFT. rev-vdW-DF2 made the structures and vibrations, from starts that learned potentials proposed, and r²SCAN+rVV10, optB88-vdW and RPBE are single points on those structures. optB88-vdW is close kin to rev-vdW-DF2, so their agreement shows little, and RPBE has no dispersion, so it binds large fragments too weakly. A star marks what is adsorbed. Each fragment is alone in its cell on a clean face, where a film that grows is crowded and rough. Energies are electronic, with no zero-point energy unless they say so. Against 15 barriers of small molecules on Ru, Rh, Ir and NiAl, derived from measurements (three are those of functionals that match molecular beams, one of them RPBE), the mean absolute error was 0.41 eV (46% of the mean size) in rev-vdW-DF2, 0.50 (55%) in r²SCAN+rVV10, 0.35 (39%) in optB88-vdW and 0.16 (18%) in RPBE. On average rev-vdW-DF2 put the 7 from the gas 0.56 eV (77%) too low, the 5 splittings on the surface 0.29 eV (31%) too low and the 3 recombinations 0.28 eV (22%) too high. In rev-vdW-DF2, 29 differences between them of over 0.2 eV (0.87 on average) were 58% off, and 86% had the right sign. So rev-vdW-DF2 missed our pass mark (0.2 eV and 25%, with differences under 50% off and 85% right in sign). RPBE met it. Trends between faces are barely tested. No measured case had a halogen, a precursor or a large ligand, or was on Mo or a silicide. In all 26 whole reactions that were checked against tabulated enthalpies (of metal halides, carbonyls and RuO₄), all four methods put the way from the gaseous precursor to the film too far uphill, by a mean 1.6 to 1.9 eV a molecule (47% to 57% of the mean size). Their spread doesn't show this error, and how it's shared among the steps is unknown."], "members": [{"member": "Ru(0001)", "note": "On the lowest proposed path DFT couldn't converge this step's saddle, so the barrier is only an estimate, which may be too high or too low.", "rev-vdW-DF2": 1.01, "r²SCAN+rVV10": 1.14, "optB88-vdW": 0.92, "RPBE": 0.84}, {"member": "RuAl(100)", "rev-vdW-DF2": 1.27, "r²SCAN+rVV10": 1.18, "optB88-vdW": 1.42, "RPBE": 1.39}, {"member": "RuAl(110)", "note": "On the lowest proposed path DFT couldn't converge this step's saddle, so the barrier is only an estimate, which may be too high or too low. RuF4* has a moment, but r²SCAN+rVV10 would make the whole slab a magnet. So that method ran without spin, and its energy includes rev-vdW-DF2's change with spin, of -0.00 eV. The top has a moment, but r²SCAN+rVV10 would make the whole slab a magnet. So that method ran without spin, and its energy includes rev-vdW-DF2's change with spin, of -0.09 eV.", "r²SCAN+rVV10": 2.21, "optB88-vdW": 1.96, "RPBE": 1.98}]}]}